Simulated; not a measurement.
{"formula": "Ta2O3(TeO3)2", "space_group": "P2_1/c", "property": "point defect", "of": {"defect": "Ta on Te's site", "site": ["Te", "4e", 0.461, 0.064, 0.8338]}, "method": {"name": "HSE06 supercell at one k-point, with the atoms held where r²SCAN left them after a search in PBEsol, and corrected for its size", "program": "VASP 6.6.1, with our DFT code for the band gap and the permittivities, and pydefect 0.10.1 for the correction"}, "notes": ["Each charge's spin was chosen at a k-point that splits degenerate levels, and in PBEsol unless another came close there, so a higher one may be the true one. Only the nearest neighbours are listed, so longer bonds may be left out.", "In such a compound of Ta, HSE06's gap may be too wide as well as too narrow, and the levels' depths err with it.", "The remaining notes are on the crystal's structure and ground state.", "In a wide-gap oxide of Ti, V, Nb, Ta, Mo or W, the gap in r²SCAN is typically 0 to 15% below the measured edge of absorption, by our tests."], "caution": "Some of these results are doubtful; see the notes after them.", "values": {"host_band_gap_eV": 4.67, "stable_charges": null, "transition_levels": [{"charges": "+1/0", "above_valence_band_eV": 3.19, "below_conduction_band_eV": 1.48}, {"charges": "0/-2", "above_valence_band_eV": null, "below_conduction_band_eV": null}, {"charges": "-2/-3", "above_valence_band_eV": 4.08, "below_conduction_band_eV": 0.6}]}, "structure": {"cell": {"a": 7.155, "b": 7.557, "c": 14.731, "beta": 102.78}, "sites": [["Ta", "4e", 0.0538, 0.2011, 0.9329], ["Ta", "4e", 0.3671, 0.0042, 0.5986], ["Te", "4e", 0.1292, 0.6367, 0.8162], ["Te", "4e", 0.461, 0.064, 0.8338], ["O", "2a", 0, 0, 0], ["O", "2d", 0.5, 0, 0.5], ["O", "4e", 0.0946, 0.5923, 0.6886], ["O", "4e", 0.1142, 0.0977, 0.3531], ["O", "4e", 0.1751, 0.6705, 0.0526], ["O", "4e", 0.2076, 0.196, 0.5439], ["O", "4e", 0.2771, 0.0487, 0.7202], ["O", "4e", 0.2845, 0.065, 0.9104], ["O", "4e", 0.3986, 0.657, 0.8327], ["O", "4e", 0.4803, 0.1914, 0.3284]], "relaxed_in": "r²SCAN", "starting_structure": "a measured one from the Crystallography Open Database"}, "ground_state": {"method": "r²SCAN", "program": "our DFT code", "energy_above_hull_meV_per_atom": 0, "magnetic_order": "none"}, "notes_on_the_results": {"notes": ["Charges from +1 to −3 were calculated, in a supercell of 104 atoms whose images lie 10.4 Å apart. There, at one mean-value k-point, away from Γ, VASP relaxed 17 defect structures with PBEsol, and then, with r²SCAN, the best at each charge that the defect held. A relaxation stops, often at its first step in the second functional, once it is predicted to gain under 4 meV more in the first or 8 meV in the second, and that gain is counted. One that runs out of steps may have up to 50 meV left. The size correction (after Kumagai and Oba) uses a static permittivity of 20 to 27 by axis. Of two sites it is on the one that is lowest at a charge of +1, by 0.53 eV in PBEsol. Its other charges were started only there, and on another site its levels may differ.", "VASP then ran HSE06 on five of the defect's structures and on the perfect cell, with the atoms held. Those are the states that were stable in r²SCAN or might become so, with any other spin that lay lowest in PBEsol but that neither of the two could hold, and the hybrid hasn't tested any other charge. The valence-band top is the perfect cell's highest level, moved by r²SCAN's step from its k-point to the true top, and the gap of 4.7 eV is HSE06's by our DFT code. These values leave out spin–orbit coupling, which narrows the ground state's gap by 0.10 eV.", "The study in r²SCAN has these doubts. The closed shell at a charge of −1 came out unstable beside a stable open one, from whose structure it wasn't started. So a lower form or spin of it may have been missed, and its energy and levels aren't settled. The hybrid ran only on its structures, so a level beside a charge of −1 isn't settled here either.", "As the Fermi level rises through the gap, the defect's charge seems to go from +1 to 0, then −2, then −3. (+1/0) lies 3.19 eV above the valence-band top and 1.48 eV below the conduction-band bottom. (0/−2) isn't settled, and came out 3.83 eV above the valence-band top and 0.84 eV below the conduction-band bottom. It takes more than one electron at once (negative U), and there the charge −1 lies 0.64 eV higher. (−2/−3) lies 4.08 eV above the valence-band top and 0.60 eV below the conduction-band bottom.", "Counting from the valence-band top, the study from r²SCAN's energies, in the same gap, has (+1/0) at 3.14 eV; (0/−2) at 3.75 eV; (−2/−3) at 3.93 eV. Not all of that study's levels are settled.", "At a charge of +1, it has 4 O at 1.83 to 2.22 Å, where Te had 3 O at 1.86 to 1.89 Å, and lies 0.6 Å off the site, and one O atom has moved 1.0 Å off its site. At a charge of 0, with one unpaired electron and 65% of the atoms' spin on one Te, it has 4 O at 1.81 to 1.92 Å, where Te had 3 O at 1.86 to 1.89 Å, and lies 0.5 Å off the site, and one O atom has moved 1.3 Å towards the defect's site. At a charge of −2, with one unpaired electron and 68% of the atoms' spin on one Te, it has 5 O at 1.83 to 2.05 Å, where Te had 3 O at 1.86 to 1.89 Å, and lies 0.6 Å off the site, and one O atom has moved 1.7 Å towards the defect's site. At a charge of −3, it has 5 O at 1.84 to 2.02 Å, where Te had 3 O at 1.86 to 1.89 Å, and lies 0.6 Å off the site, and one O atom has moved 1.6 Å towards the defect's site.", "At a charge of −3 at least one starting structure didn't settle, or rearranged the whole cell, and is left out. Where Ta has a partly filled d or f shell, its levels are less sure, since its structures and spins come from semilocal functionals, and a hybrid too can misplace such a shell."], "on_the_method": {"known_error": "This sort of defect wasn't checked systematically, but donors' levels deeper than 0.1 eV were 0.3 eV from measured ones on average, and anion vacancies' 0.5 eV."}}, "run_times": {"this_property": ["Our DFT code, r²SCAN single point (52 atoms, 18 k-points): 15 s on 16 vCPUs (Intel Xeon).", "Our DFT code, HSE06 single point with band energies (52 atoms, 8 k-points, bands at 2 k-points): 2.1 min on 32 vCPUs (AMD EPYC).", "Our DFT code, r²SCAN single point with band energies (52 atoms, 24 k-points, bands at 4 k-points): 11 s on 16 vCPUs (AMD EPYC).", "Our DFT code, r²SCAN DFPT Γ-point phonons, permittivity and Born charges with their ground state (52 atoms, 18 k-points, further k-points of its own for the field's response): 2.8 min on 16 vCPUs (AMD EPYC).", "pydefect, finite-size charge corrections, 22 runs: 1 to 3 s each on 4 vCPUs (AMD EPYC), summing to 45 s.", "Its runs, timed or not, include those on the perfect crystal, and the semilocal search for the defect's structures."]}}